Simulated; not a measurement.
{"formula": "ScMgHf", "space_group": "P4/nmm", "property": "Bader charges", "method": {"name": "r²SCAN, with Bader's analysis of the density", "program": "our DFT code", "known_error": "In our tests on over 100 crystals, our DFT code's and VASP's mean charges of an element differed by 0.01 e in the median, and by about 0.3 e at most, in perchlorates, where our DFT code's match a calculation with all the electrons."}, "notes": ["A Bader charge is not an oxidation state: in a salt it's usually smaller, and in an alloy it also counts how the atoms share the space.", "Our own script averages the atoms' charges, and gives any maximum of the density on a bond between two like atoms of a non-metal or metalloid to those atoms.", "Electrons between the atoms, as in an electride, count as an atom's unless the density has a maximum there.", "The values leave out spin–orbit coupling."], "values": {"mean_charges_e": {"Sc": 1.04, "Mg": -0.32, "Hf": -0.71}, "mean_basin_volumes_Å3": {"Sc": 15.7, "Mg": 24.8, "Hf": 28.4}}, "structure": {"origin_choice": 2, "cell": {"a": 3.207, "c": 13.391}, "sites": [["Sc", "2c", 0.25, 0.25, 0.2462], ["Mg", "2c", 0.25, 0.25, 0.5799], ["Hf", "2c", 0.25, 0.25, 0.9164]], "relaxed_in": "r²SCAN", "starting_structure": "a calculated one from the Alexandria database"}, "ground_state": {"method": "r²SCAN", "program": "our DFT code", "energy_above_hull_meV_per_atom": 15, "magnetic_order": "none"}, "run_times": {"this_property": ["Our DFT code, r²SCAN single point with Bader charges (6 atoms, 676 k-points): 20 s on 4 vCPUs (AMD EPYC)."]}}